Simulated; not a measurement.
{"formula": "Pd2ZrGa", "space_group": "Fm-3m", "property": "relaxed structure and ground state", "method": {"name": "optB88-vdW", "program": "VASP 6.6.1", "in_general": "The crystal is relaxed with density functional theory in VASP, a plane-wave PAW code, using optB88-vdW, a nonlocal van der Waals functional, with spin. DFT starts from a learned potential's guess (PET-MAD or PET-OMat) where that lies near the starting structure, and from the starting structure too where the guess goes far. A few collinear magnetic orders are tried wherever a moment survives, and the relaxation keeps the starting symmetry unless such an order lowers it. All this is at 0 K, for perfectly ordered crystals, without zero-point energy, spin–orbit coupling or a Hubbard U. VASP gives the energies, forces and stresses, and our own optimiser moves the atoms and the cell, with the stress corrected for the finite cutoff."}, "values": {"volume_Å3_per_atom": 16.8, "density_g_per_cm3": 9.24, "formation_energy_eV_per_atom": -0.717, "band_gap_eV": 0.0, "magnetic_order": "none"}, "structure": {"cell": {"a": 6.454}, "sites": [["Pd", "8c", 0.25, 0.25, 0.25], ["Zr", "4a", 0, 0, 0], ["Ga", "4b", 0.5, 0.5, 0.5]], "relaxed_in": "optB88-vdW", "starting_structure": "a calculated one from the Materials Cloud three-dimensional crystals database, as copied in the data set Massive Atomic Diversity", "before_relaxation": {"space_group": "Fm-3m", "cell": {"a": 6.366}, "sites": [["Pd", "8c", 0.25, 0.25, 0.25], ["Zr", "4a", 0, 0, 0], ["Ga", "4b", 0.5, 0.5, 0.5]]}}, "notes_on_the_results": {"notes": ["Relaxed Pd₂ZrGa: space group Fm-3m, 4 atoms in the primitive cell, 16.80 Å³ per atom, 9.24 g/cm³", "Neighbours: Pd has 4 Zr at 2.79 Å, 4 Ga at 2.79 Å and 6 Pd at 3.23 Å. Zr has 8 Pd at 2.79 Å and 6 Ga at 3.23 Å. Ga has 8 Pd at 2.79 Å and 6 Zr at 3.23 Å.", "Formation energy: −0.717 eV per atom, from fcc Pd (space group Fm-3m, ferromagnetic in optB88-vdW, unlike the real metal), hcp Zr (space group P6_3/mmc) and α-Ga (space group Cmce).", "Magnetism: no moments. No lower state came from starting with parallel spins.", "Band gap (optB88-vdW): none, so it is a metal. The density of states at the Fermi level, averaged over about 0.1 eV, is 0.71 per eV per atom."]}, "run_times": {"this_calculation": ["VASP, optB88-vdW single point, 3 runs (4 atoms, light settings): from 18 s (7×7×7 k-mesh) to 32 s (7×7×7 k-mesh, spin-polarised) on 16 vCPUs, summing to 73 s.", "The learned potential PET-OMat, finite-difference Hessian to precondition DFT's relaxation, 2 runs (4 atoms): 10 to 15 s each on 4 vCPUs (Intel Xeon).", "VASP, optB88-vdW relaxation, 2 runs (4 atoms, 3 steps): 57 s (7×7×7 k-mesh) and 2.4 min (12×12×12 k-mesh) on 16 vCPUs (AMD EPYC).", "VASP, optB88-vdW single point with band energies (4 atoms, 9×9×9 k-mesh, bands at 72 k-points): 46 s on 16 vCPUs (AMD EPYC).", "Together these used 86 vCPU-minutes."]}}